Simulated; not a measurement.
{"formula": "C6H4MoN6O8Zn2", "space_group": "I-42m", "property": "infrared spectrum", "method": {"name": "r²SCAN+rVV10, from the harmonic vibrations at Γ and the Born charges, with the response to a field in r²SCAN", "program": "dft", "known_error": "In our tests of r²SCAN on 200 measured infrared and Raman lines of 41 crystals, half of the frequencies were within 1.6% and nine in ten within 7%, soft ones worst, but no intensity was compared with a measurement."}, "notes": ["By symmetry, the optical modes are 20A1 + 19B1, seen in Raman spectra alone; 21B2 + 40E, seen in both Raman and infrared spectra; and 19A2, seen in neither.", "Only a few kinds of bond are examined in naming a mode's motion, so it may also stretch others.", "The lines are at their harmonic, transverse frequencies. Stability away from Γ wasn't calculated. Intensities are areas, averaged over directions and for a mole of the formula as it's written. A relative one has the largest as 100, and is null where symmetry forbids the line. Brackets give the direction of the field that is absorbed. Only the main shares of the kinetic energy are given.", "Harmonic stretches of bonds to H lie several per cent above the real ones.", "The remaining notes are on the crystal's structure and ground state.", "The gap in r²SCAN+rVV10 is typically 20 to 30% too narrow, by our tests."], "caution": "Some of these results are doubtful; see the notes after them.", "structure": {"cell": {"a": 13.577, "c": 9.349}, "sites": [["Zn", "8f", 0.3052, 0, 0], ["Mo", "4d", 0, 0.5, 0.25], ["C", "8i", 0.1655, 0.1655, 0.0029], ["C", "16j", 0.1621, 0.2345, 0.7986], ["O", "16j", 0.0424, 0.4017, 0.1433], ["O", "16j", 0.0744, 0.1881, 0.2034], ["N", "8i", 0.141, 0.141, 0.1456], ["N", "16j", 0.1188, 0.2357, 0.9294], ["H", "16j", 0.1392, 0.2842, 0.7149]], "relaxed_in": "r²SCAN+rVV10", "starting_structure": "a measured one from the Crystallography Open Database"}, "values": {"infrared_active_lines": 61, "strongest_line_cm-1": 913, "its_intensity_km_per_mol": 2043, "total_intensity_km_per_mol": 8276, "highest_polar_longitudinal_frequency_cm-1": 3244, "lines": [{"frequency_cm-1": 32, "symmetry": "A1", "relative_intensity": null, "raman_active": true, "kinetic_energy": "O 42%, C 37%, N 15%", "motion": "turns C₃H₂O₂N₃ groups"}, {"frequency_cm-1": 38, "symmetry": "E (⊥ c)", "relative_intensity": 0, "raman_active": true, "kinetic_energy": "O 29%, Zn 25%, C 19%"}, {"frequency_cm-1": 40, "symmetry": "A2", "relative_intensity": null, "raman_active": false, "kinetic_energy": "Zn 41%, O 29%, N 16%"}, {"frequency_cm-1": 50, "symmetry": "E (⊥ c)", "relative_intensity": 0, "raman_active": true, "kinetic_energy": "O 61%, Mo 17%"}, {"frequency_cm-1": 58, "symmetry": "B2 (∥ c)", "relative_intensity": 0, "raman_active": true, "kinetic_energy": "O 55%, N 28%", "motion": "shifts C₃H₂O₂N₃ groups"}, {"frequency_cm-1": 68, "symmetry": "E (⊥ c)", "relative_intensity": 0, "raman_active": true, "kinetic_energy": "C 36%, O 33%, N 15%", "motion": "turns C₃H₂O₂N₃ groups"}, {"frequency_cm-1": 73, "symmetry": "B1", "relative_intensity": null, "raman_active": true, "kinetic_energy": "Zn 43%, Mo 23%"}, {"frequency_cm-1": 74, "symmetry": "B2 (∥ c)", "relative_intensity": 0, "raman_active": true, "kinetic_energy": "C 46%, O 20%, N 19%", "motion": "turns C₃H₂O₂N₃ groups"}, {"frequency_cm-1": 75, "symmetry": "E (⊥ c)", "relative_intensity": 0, "raman_active": true, "kinetic_energy": "O 45%, Zn 26%"}, {"frequency_cm-1": 85, "symmetry": "B2 (∥ c)", "relative_intensity": 0, "raman_active": true, "kinetic_energy": "C 32%, O 19%, N 19%", "motion": "shifts C₃H₂O₂N₃ groups"}, {"frequency_cm-1": 87, "symmetry": "A1", "relative_intensity": null, "raman_active": true, "kinetic_energy": "N 35%, O 32%, C 29%", "motion": "shifts C₃H₂O₂N₃ groups"}, {"frequency_cm-1": 90, "symmetry": "E (⊥ c)", "relative_intensity": 5, "raman_active": true, "kinetic_energy": "O 65%"}, {"frequency_cm-1": 90, "symmetry": "A2", "relative_intensity": null, "raman_active": false, "kinetic_energy": "Zn 36%, O 32%, C 17%", "motion": "turns C₃H₂O₂N₃ groups"}, {"frequency_cm-1": 100, "symmetry": "A2", "relative_intensity": null, "raman_active": false, "kinetic_energy": "O 62%, Zn 27%"}, {"frequency_cm-1": 103, "symmetry": "B1", "relative_intensity": null, "raman_active": true, "kinetic_energy": "O 74%, N 18%", "motion": "turns C₃H₂O₂N₃ groups"}, {"frequency_cm-1": 112, "symmetry": "A2", "relative_intensity": null, "raman_active": false, "kinetic_energy": "O 79%", "motion": "turns C₃H₂O₂N₃ groups"}, {"frequency_cm-1": 114, "symmetry": "E (⊥ c)", "relative_intensity": 2, "raman_active": true, "kinetic_energy": "O 59%"}, {"frequency_cm-1": 121, "symmetry": "A1", "relative_intensity": null, "raman_active": true, "kinetic_energy": "C 35%, O 33%, N 29%", "motion": "shifts C₃H₂O₂N₃ groups"}, {"frequency_cm-1": 124, "symmetry": "B1", "relative_intensity": null, "raman_active": true, "kinetic_energy": "O 95%", "motion": "bends C₃H₂O₂N₃ groups"}, {"frequency_cm-1": 133, "symmetry": "E (⊥ c)", "relative_intensity": 0, "raman_active": true, "kinetic_energy": "O 72%, C 15%"}, {"frequency_cm-1": 141, "symmetry": "A1", "relative_intensity": null, "raman_active": true, "kinetic_energy": "O 65%, Zn 34%"}, {"frequency_cm-1": 149, "symmetry": "E (⊥ c)", "relative_intensity": 3, "raman_active": true, "kinetic_energy": "O 52%, Mo 24%"}, {"frequency_cm-1": 170, "symmetry": "E (⊥ c)", "relative_intensity": 0, "raman_active": true, "kinetic_energy": "O 35%, Zn 33%"}, {"frequency_cm-1": 181, "symmetry": "B1", "relative_intensity": null, "raman_active": true, "kinetic_energy": "O 36%, Mo 36%"}, {"frequency_cm-1": 185, "symmetry": "B2 (∥ c)", "relative_intensity": 5, "raman_active": true, "kinetic_energy": "Zn 51%, O 28%, Mo 21%"}, {"frequency_cm-1": 189, "symmetry": "E (⊥ c)", "relative_intensity": 0, "raman_active": true, "kinetic_energy": "O 33%, N 32%, Zn 16%"}, {"frequency_cm-1": 197, "symmetry": "A2", "relative_intensity": null, "raman_active": false, "kinetic_energy": "N 49%, O 23%, C 20%", "motion": "bends C₃H₂O₂N₃ groups"}, {"frequency_cm-1": 205, "symmetry": "E (⊥ c)", "relative_intensity": 0, "raman_active": true, "kinetic_energy": "O 39%, N 26%"}, {"frequency_cm-1": 206, "symmetry": "B1", "relative_intensity": null, "raman_active": true, "kinetic_energy": "N 53%, C 23%", "motion": "turns C₃H₂O₂N₃ groups"}, {"frequency_cm-1": 215, "symmetry": "B2 (∥ c)", "relative_intensity": 0, "raman_active": true, "kinetic_energy": "C 43%, O 18%, N 17%", "motion": "bends C₃H₂O₂N₃ groups"}, {"frequency_cm-1": 215, "symmetry": "E (⊥ c)", "relative_intensity": 4, "raman_active": true, "kinetic_energy": "Zn 62%, O 22%"}, {"frequency_cm-1": 216, "symmetry": "A1", "relative_intensity": null, "raman_active": true, "kinetic_energy": "C 56%, N 27%", "motion": "bends C₃H₂O₂N₃ groups"}, {"frequency_cm-1": 221, "symmetry": "E (⊥ c)", "relative_intensity": 0, "raman_active": true, "kinetic_energy": "C 52%, N 25%", "motion": "bends C₃H₂O₂N₃ groups"}, {"frequency_cm-1": 225, "symmetry": "A2", "relative_intensity": null, "raman_active": false, "kinetic_energy": "O 67%, Zn 26%"}, {"frequency_cm-1": 235, "symmetry": "B2 (∥ c)", "relative_intensity": 0, "raman_active": true, "kinetic_energy": "Zn 70%"}, {"frequency_cm-1": 254, "symmetry": "A1", "relative_intensity": null, "raman_active": true, "kinetic_energy": "Zn 58%, O 41%"}, {"frequency_cm-1": 263, "symmetry": "B1", "relative_intensity": null, "raman_active": true, "kinetic_energy": "C 47%, N 23%, Zn 15%"}, {"frequency_cm-1": 291, "symmetry": "E (⊥ c)", "relative_intensity": 4, "raman_active": true, "kinetic_energy": "Zn 40%, C 38%"}, {"frequency_cm-1": 292, "symmetry": "B2 (∥ c)", "relative_intensity": 1, "raman_active": true, "kinetic_energy": "O 74%, Mo 23%"}, {"frequency_cm-1": 299, "symmetry": "A2", "relative_intensity": null, "raman_active": false, "kinetic_energy": "C 31%, O 27%, Zn 26%"}, {"frequency_cm-1": 317, "symmetry": "A2", "relative_intensity": null, "raman_active": false, "kinetic_energy": "O 56%, Zn 24%"}, {"frequency_cm-1": 319, "symmetry": "B1", "relative_intensity": null, "raman_active": true, "kinetic_energy": "O 76%"}, {"frequency_cm-1": 324, "symmetry": "B1", "relative_intensity": null, "raman_active": true, "kinetic_energy": "O 53%, N 19%, C 16%", "motion": "bends C₃H₂O₂N₃ groups"}, {"frequency_cm-1": 325, "symmetry": "E (⊥ c)", "relative_intensity": 2, "raman_active": true, "kinetic_energy": "O 49%, N 24%, C 18%", "motion": "bends C₃H₂O₂N₃ groups"}, {"frequency_cm-1": 331, "symmetry": "A2", "relative_intensity": null, "raman_active": false, "kinetic_energy": "O 57%, N 17%", "motion": "bends C₃H₂O₂N₃ groups"}, {"frequency_cm-1": 351, "symmetry": "A1", "relative_intensity": null, "raman_active": true, "kinetic_energy": "O 96%"}, {"frequency_cm-1": 368, "symmetry": "E (⊥ c)", "relative_intensity": 4, "raman_active": true, "kinetic_energy": "O 74%, Mo 17%"}, {"frequency_cm-1": 369, "symmetry": "B2 (∥ c)", "relative_intensity": 4, "raman_active": true, "kinetic_energy": "O 88%"}, {"frequency_cm-1": 381, "symmetry": "B1", "relative_intensity": null, "raman_active": true, "kinetic_energy": "O 85%"}, {"frequency_cm-1": 397, "symmetry": "E (⊥ c)", "relative_intensity": 0, "raman_active": true, "kinetic_energy": "O 73%, Mo 19%"}, {"frequency_cm-1": 486, "symmetry": "A1", "relative_intensity": null, "raman_active": true, "kinetic_energy": "O 49%, C 26%, N 24%", "motion": "bends C₃H₂O₂N₃ groups"}, {"frequency_cm-1": 486, "symmetry": "E (⊥ c)", "relative_intensity": 0, "raman_active": true, "kinetic_energy": "O 49%, C 25%, N 23%", "motion": "bends C₃H₂O₂N₃ groups"}, {"frequency_cm-1": 487, "symmetry": "B2 (∥ c)", "relative_intensity": 0, "raman_active": true, "kinetic_energy": "O 49%, C 25%, N 23%", "motion": "bends C₃H₂O₂N₃ groups"}, {"frequency_cm-1": 587, "symmetry": "B1", "relative_intensity": null, "raman_active": true, "kinetic_energy": "N 43%, O 39%, C 15%", "motion": "bends C₃H₂O₂N₃ groups"}, {"frequency_cm-1": 590, "symmetry": "E (⊥ c)", "relative_intensity": 3, "raman_active": true, "kinetic_energy": "N 43%, O 38%, C 16%", "motion": "bends C₃H₂O₂N₃ groups"}, {"frequency_cm-1": 594, "symmetry": "A2", "relative_intensity": null, "raman_active": false, "kinetic_energy": "N 44%, O 37%, C 16%", "motion": "bends C₃H₂O₂N₃ groups"}, {"frequency_cm-1": 652, "symmetry": "E (⊥ c)", "relative_intensity": 0, "raman_active": true, "kinetic_energy": "C 43%, N 34%, H 23%", "motion": "bends C₃H₂O₂N₃ groups"}, {"frequency_cm-1": 653, "symmetry": "A2", "relative_intensity": null, "raman_active": false, "kinetic_energy": "C 43%, N 34%, H 22%", "motion": "bends C₃H₂O₂N₃ groups"}, {"frequency_cm-1": 654, "symmetry": "B1", "relative_intensity": null, "raman_active": true, "kinetic_energy": "C 43%, N 34%, H 22%", "motion": "bends C₃H₂O₂N₃ groups"}, {"frequency_cm-1": 664, "symmetry": "E (⊥ c)", "relative_intensity": 3, "raman_active": true, "kinetic_energy": "N 67%, C 27%", "motion": "bends C₃H₂O₂N₃ groups"}, {"frequency_cm-1": 665, "symmetry": "B2 (∥ c)", "relative_intensity": 0, "raman_active": true, "kinetic_energy": "N 67%, C 28%", "motion": "bends C₃H₂O₂N₃ groups"}, {"frequency_cm-1": 667, "symmetry": "A1", "relative_intensity": null, "raman_active": true, "kinetic_energy": "N 67%, C 28%", "motion": "bends C₃H₂O₂N₃ groups"}, {"frequency_cm-1": 758, "symmetry": "B2 (∥ c)", "relative_intensity": 0, "raman_active": true, "kinetic_energy": "N 60%, C 28%", "motion": "bends C₃H₂O₂N₃ groups"}, {"frequency_cm-1": 758, "symmetry": "A1", "relative_intensity": null, "raman_active": true, "kinetic_energy": "N 60%, C 28%", "motion": "bends C₃H₂O₂N₃ groups"}, {"frequency_cm-1": 759, "symmetry": "E (⊥ c)", "relative_intensity": 0, "raman_active": true, "kinetic_energy": "N 60%, C 28%", "motion": "bends C₃H₂O₂N₃ groups"}, {"frequency_cm-1": 822, "symmetry": "B2 (∥ c)", "relative_intensity": 2, "raman_active": true, "kinetic_energy": "H 77%, C 16%", "motion": "bends C₃H₂O₂N₃ groups"}, {"frequency_cm-1": 822, "symmetry": "E (⊥ c)", "relative_intensity": 2, "raman_active": true, "kinetic_energy": "H 77%, C 16%", "motion": "bends C₃H₂O₂N₃ groups"}, {"frequency_cm-1": 824, "symmetry": "A1", "relative_intensity": null, "raman_active": true, "kinetic_energy": "H 81%, C 17%", "motion": "bends C₃H₂O₂N₃ groups"}, {"frequency_cm-1": 838, "symmetry": "A1", "relative_intensity": null, "raman_active": true, "kinetic_energy": "O 65%, N 26%", "motion": "bends C₃H₂O₂N₃ groups"}, {"frequency_cm-1": 840, "symmetry": "E (⊥ c)", "relative_intensity": 2, "raman_active": true, "kinetic_energy": "O 66%, N 25%", "motion": "bends C₃H₂O₂N₃ groups"}, {"frequency_cm-1": 841, "symmetry": "B2 (∥ c)", "relative_intensity": 10, "raman_active": true, "kinetic_energy": "O 67%, N 24%", "motion": "bends C₃H₂O₂N₃ groups"}, {"frequency_cm-1": 855, "symmetry": "E (⊥ c)", "relative_intensity": 7, "raman_active": true, "kinetic_energy": "O 77%, Mo 18%", "motion": "stretches Mo–O"}, {"frequency_cm-1": 859, "symmetry": "B2 (∥ c)", "relative_intensity": 53, "raman_active": true, "kinetic_energy": "O 78%, Mo 17%", "motion": "stretches Mo–O"}, {"frequency_cm-1": 896, "symmetry": "B1", "relative_intensity": null, "raman_active": true, "kinetic_energy": "H 58%, C 26%", "motion": "bends C₃H₂O₂N₃ groups"}, {"frequency_cm-1": 898, "symmetry": "E (⊥ c)", "relative_intensity": 7, "raman_active": true, "kinetic_energy": "H 63%, C 29%", "motion": "bends C₃H₂O₂N₃ groups"}, {"frequency_cm-1": 898, "symmetry": "A2", "relative_intensity": null, "raman_active": false, "kinetic_energy": "H 69%, C 31%", "motion": "bends C₃H₂O₂N₃ groups"}, {"frequency_cm-1": 913, "symmetry": "E (⊥ c)", "relative_intensity": 100, "raman_active": true, "kinetic_energy": "O 75%, Mo 16%", "motion": "stretches Mo–O"}, {"frequency_cm-1": 916, "symmetry": "B1", "relative_intensity": null, "raman_active": true, "kinetic_energy": "O 70%", "motion": "stretches Mo–O"}, {"frequency_cm-1": 958, "symmetry": "A2", "relative_intensity": null, "raman_active": false, "kinetic_energy": "O 96%", "motion": "stretches Mo–O"}, {"frequency_cm-1": 965, "symmetry": "A1", "relative_intensity": null, "raman_active": true, "kinetic_energy": "O 100%", "motion": "stretches Mo–O"}, {"frequency_cm-1": 971, "symmetry": "B1", "relative_intensity": null, "raman_active": true, "kinetic_energy": "C 59%, N 35%", "motion": "bends C₃H₂O₂N₃ groups"}, {"frequency_cm-1": 972, "symmetry": "E (⊥ c)", "relative_intensity": 0, "raman_active": true, "kinetic_energy": "C 59%, N 34%", "motion": "bends C₃H₂O₂N₃ groups"}, {"frequency_cm-1": 974, "symmetry": "A2", "relative_intensity": null, "raman_active": false, "kinetic_energy": "C 57%, N 34%", "motion": "bends C₃H₂O₂N₃ groups"}, {"frequency_cm-1": 1049, "symmetry": "A1", "relative_intensity": null, "raman_active": true, "kinetic_energy": "N 50%, H 33%"}, {"frequency_cm-1": 1049, "symmetry": "E (⊥ c)", "relative_intensity": 0, "raman_active": true, "kinetic_energy": "N 48%, H 35%", "motion": "bends C₃H₂O₂N₃ groups"}, {"frequency_cm-1": 1049, "symmetry": "B2 (∥ c)", "relative_intensity": 0, "raman_active": true, "kinetic_energy": "N 48%, H 35%", "motion": "bends C₃H₂O₂N₃ groups"}, {"frequency_cm-1": 1132, "symmetry": "A1", "relative_intensity": null, "raman_active": true, "kinetic_energy": "H 38%, C 32%, N 22%"}, {"frequency_cm-1": 1133, "symmetry": "E (⊥ c)", "relative_intensity": 0, "raman_active": true, "kinetic_energy": "H 37%, C 33%, N 25%"}, {"frequency_cm-1": 1134, "symmetry": "B2 (∥ c)", "relative_intensity": 8, "raman_active": true, "kinetic_energy": "H 37%, C 32%, N 24%"}, {"frequency_cm-1": 1213, "symmetry": "A1", "relative_intensity": null, "raman_active": true, "kinetic_energy": "N 60%, C 32%", "motion": "stretches C–N"}, {"frequency_cm-1": 1217, "symmetry": "B2 (∥ c)", "relative_intensity": 13, "raman_active": true, "kinetic_energy": "N 60%, C 34%", "motion": "stretches C–N"}, {"frequency_cm-1": 1219, "symmetry": "E (⊥ c)", "relative_intensity": 8, "raman_active": true, "kinetic_energy": "H 59%, N 28%", "motion": "bends C₃H₂O₂N₃ groups"}, {"frequency_cm-1": 1220, "symmetry": "A2", "relative_intensity": null, "raman_active": false, "kinetic_energy": "H 60%, N 27%", "motion": "bends C₃H₂O₂N₃ groups"}, {"frequency_cm-1": 1221, "symmetry": "E (⊥ c)", "relative_intensity": 1, "raman_active": true, "kinetic_energy": "N 59%, C 34%", "motion": "stretches C–N"}, {"frequency_cm-1": 1222, "symmetry": "B1", "relative_intensity": null, "raman_active": true, "kinetic_energy": "H 61%, N 27%", "motion": "bends C₃H₂O₂N₃ groups"}, {"frequency_cm-1": 1332, "symmetry": "A1", "relative_intensity": null, "raman_active": true, "kinetic_energy": "C 36%, N 35%, O 29%"}, {"frequency_cm-1": 1334, "symmetry": "E (⊥ c)", "relative_intensity": 0, "raman_active": true, "kinetic_energy": "C 38%, N 33%, O 29%"}, {"frequency_cm-1": 1337, "symmetry": "B2 (∥ c)", "relative_intensity": 1, "raman_active": true, "kinetic_energy": "C 40%, N 31%, O 28%"}, {"frequency_cm-1": 1382, "symmetry": "A1", "relative_intensity": null, "raman_active": true, "kinetic_energy": "C 50%, N 30%"}, {"frequency_cm-1": 1387, "symmetry": "B2 (∥ c)", "relative_intensity": 57, "raman_active": true, "kinetic_energy": "C 44%, N 34%"}, {"frequency_cm-1": 1388, "symmetry": "E (⊥ c)", "relative_intensity": 8, "raman_active": true, "kinetic_energy": "C 47%, N 31%"}, {"frequency_cm-1": 1402, "symmetry": "E (⊥ c)", "relative_intensity": 2, "raman_active": true, "kinetic_energy": "C 55%, N 28%, H 16%", "motion": "stretches C–N antisymmetrically"}, {"frequency_cm-1": 1403, "symmetry": "B1", "relative_intensity": null, "raman_active": true, "kinetic_energy": "C 56%, N 28%, H 17%", "motion": "stretches C–N antisymmetrically"}, {"frequency_cm-1": 1403, "symmetry": "A2", "relative_intensity": null, "raman_active": false, "kinetic_energy": "C 55%, N 27%, H 17%", "motion": "stretches C–N antisymmetrically"}, {"frequency_cm-1": 1490, "symmetry": "A2", "relative_intensity": null, "raman_active": false, "kinetic_energy": "N 47%, C 25%, O 22%", "motion": "stretches N–O antisymmetrically"}, {"frequency_cm-1": 1497, "symmetry": "A1", "relative_intensity": null, "raman_active": true, "kinetic_energy": "C 65%, H 18%, N 17%"}, {"frequency_cm-1": 1497, "symmetry": "B2 (∥ c)", "relative_intensity": 0, "raman_active": true, "kinetic_energy": "C 65%, H 18%, N 17%"}, {"frequency_cm-1": 1498, "symmetry": "E (⊥ c)", "relative_intensity": 0, "raman_active": true, "kinetic_energy": "C 64%, N 18%, H 18%"}, {"frequency_cm-1": 1507, "symmetry": "E (⊥ c)", "relative_intensity": 69, "raman_active": true, "kinetic_energy": "N 48%, C 24%, O 22%", "motion": "stretches N–O antisymmetrically"}, {"frequency_cm-1": 1509, "symmetry": "B1", "relative_intensity": null, "raman_active": true, "kinetic_energy": "N 51%, O 25%, C 20%", "motion": "stretches N–O antisymmetrically"}, {"frequency_cm-1": 1537, "symmetry": "B1", "relative_intensity": null, "raman_active": true, "kinetic_energy": "N 44%, C 42%", "motion": "stretches C–N"}, {"frequency_cm-1": 1543, "symmetry": "E (⊥ c)", "relative_intensity": 4, "raman_active": true, "kinetic_energy": "N 47%, C 38%"}, {"frequency_cm-1": 1547, "symmetry": "A2", "relative_intensity": null, "raman_active": false, "kinetic_energy": "N 48%, C 36%"}, {"frequency_cm-1": 3228, "symmetry": "B1", "relative_intensity": null, "raman_active": true, "kinetic_energy": "H 91%", "motion": "stretches C–H"}, {"frequency_cm-1": 3228, "symmetry": "E (⊥ c)", "relative_intensity": 4, "raman_active": true, "kinetic_energy": "H 91%", "motion": "stretches C–H"}, {"frequency_cm-1": 3228, "symmetry": "A2", "relative_intensity": null, "raman_active": false, "kinetic_energy": "H 91%", "motion": "stretches C–H"}, {"frequency_cm-1": 3243, "symmetry": "E (⊥ c)", "relative_intensity": 0, "raman_active": true, "kinetic_energy": "H 90%", "motion": "stretches C–H"}, {"frequency_cm-1": 3244, "symmetry": "B2 (∥ c)", "relative_intensity": 0, "raman_active": true, "kinetic_energy": "H 90%", "motion": "stretches C–H"}, {"frequency_cm-1": 3244, "symmetry": "A1", "relative_intensity": null, "raman_active": true, "kinetic_energy": "H 90%", "motion": "stretches C–H"}]}, "ground_state": {"method": "r²SCAN+rVV10", "program": "dft", "energy_above_hull_meV_per_atom": 407, "magnetic_order": "none"}, "notes_on_the_results": {"notes": ["The Born charges, as means over directions and each element's atoms, are 2.28 for Zn, 3.77 for Mo, −0.05 for C, −1.27 for O, 0.26 for N and 0.16 for H. A line's dipole needn't follow from the mean Born charges, since their principal values run from 1.80 to 2.78 for Zn, from −1.23 to 0.90 for C, from −3.41 to −0.35 for O and from −1.36 to 2.67 for N.", "The lowest vibration at Γ, at 32 cm⁻¹, is too near zero to tell whether the crystal would distort.", "The remaining notes are on the crystal's structure and ground state.", "The crystal's relaxation moved far from the starting structure.", "Its volume ends 7% smaller and its cell's c ends 7% shorter than in the measured structure from which it began."]}, "run_times": {"this_property": ["r²SCAN+rVV10 finite-difference Γ-point phonons with their ground state (54 atoms, 3×3×3 k-mesh): 22 min on 16 vCPUs (Intel Xeon).", "r²SCAN DFPT permittivity and Born charges with their ground state (54 atoms, 3×3×3 k-mesh, further k-points of its own for the field's response): 48 s on 16 vCPUs (Intel Xeon).", "Together these used 6.0 vCPU-hours."]}}